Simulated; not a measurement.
{"formula": "BaLa2Mn2O7", "space_group": "I4/mmm", "property": "band gap", "method": {"name": "HSE06, without phonons or spin–orbit coupling", "program": "dft", "known_error": "In our tests HSE06 and r²SCAN disagreed on which magnets are half-metals, as on Co₂MnSi and Co₂FeSi, and we have no test of one spin's gap against measurement."}, "notes": ["HSE06 exaggerates a metal's splitting of the spins, and can make a half-metal of one that really has no such gap, or no moments.", "The calculation keeps the crystal's symmetry, so it could miss a gap that needs orbitals or charges to order, or atoms to pair.", "The remaining notes are on the crystal's structure and ground state.", "r²SCAN+U can choose the wrong magnetic order, or give one to a crystal that really has none."], "caution": "The crystal's structure or ground state is in some doubt; see the notes after the results.", "structure": {"cell": {"a": 3.94, "c": 20.73}, "sites": [["Ba", "2a", 0, 0, 0], ["La", "4e", 0, 0, 0.1818], ["Mn", "4e", 0, 0, 0.4022], ["O", "2b", 0, 0, 0.5], ["O", "4e", 0, 0, 0.295], ["O", "8g", 0, 0.5, 0.1055]], "relaxed_in": "r²SCAN+U (U = 1.7 eV on Mn)", "starting_structure": "a guess, made by putting other elements into another crystal's structure, and relaxing or resizing it with learned potentials"}, "values": {"band_gap_eV": 0.0, "gap_of_one_spin_eV": 4.59, "sizes_of_the_largest_moments_within_atomic_spheres_μB": {"Mn": 3.5}}, "ground_state": {"method": "r²SCAN+U", "program": "dft", "energy_above_hull_meV_per_atom": 2, "band_gap_eV": 0.0, "magnetic_order": "ferromagnetic", "kind_of_order_is_decided_in_this_method": false}, "notes_on_the_results": {"notes": ["It is a half-metal in HSE06: the minority spin has a gap of 4.59 eV, with the Fermi level about 2.4 eV above the gap's lower edge.", "In r²SCAN+U it is a half-metal too.", "The remaining notes are on the crystal's structure and ground state.", "The magnetic order is undecided, since the lowest states are too close to rank with confidence.", "The Mn ions lie on a symmetry axis and, by a rough count from the net moment, may have their d level partly filled, and no run started from a Jahn–Teller distortion that alternates from ion to ion. So r²SCAN+U could have missed a gap that needs such a distortion, or an order of the orbitals or charges.", "The crystal comes out as a metal with its U, which suits insulators: a U favours moments, and an order of charges or orbitals that would open a gap can be missed."]}, "run_times": {"this_property": ["HSE06 single point with band energies, 2 runs (12 atoms, 147 k-points, bands at 7 k-points, spin-polarised): 6.4 to 6.8 min each on 16 vCPUs (AMD EPYC).", "PBEsol+U single point, 6 runs (12 atoms, 25 k-points, spin-polarised): 8 to 16 s each on 4 vCPUs (AMD EPYC), summing to 68 s.", "PBEsol+U search for the lowest filling of the orbitals (12 atoms, 25 k-points, spin-polarised, light settings): 8 s on 4 vCPUs (AMD EPYC).", "Together these used 3.6 vCPU-hours."]}}